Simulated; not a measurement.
{"formula": "AgTiTeO6", "space_group": "C2/c", "property": "magnetic ground state among collinear orders", "method": {"name": "r²SCAN", "program": "dft", "known_error": "On insulators without a U in our tests, it told rightly whether a magnet has a net moment or is an antiferromagnet in 124 of 135, missed measured ordered moments by 0.4 μB on average, and gave an order to 9 of 22 that really have none. Its competing phases and elements may have used one too. Put on one zero, their energies agreed within 0.13 meV per atom in nine of ten, but about one magnetic run in fifty ended in another state."}, "notes": ["The moments are spins alone, and a site's is that within a sphere whose radius is about 0.4 of its atom's shortest bond.", "A label such as O2 counts that element's sites, in the structure's order.", "The values with spin–orbit coupling rest on a further run, with no atom moved and the spins started along c. All the others leave it out."], "caution": "Some of these results are doubtful; see the notes after them.", "structure": {"cell": {"a": 5.06, "b": 9.23, "c": 9.566, "beta": 92.05}, "sites": [["Ag", "4a", 0, 0, 0], ["Ti", "4e", 0, 0.3036, 0.25], ["Te", "4e", 0, 0.6323, 0.25], ["O", "8f", 0.1462, 0.472, 0.3573], ["O", "8f", 0.193, 0.1524, 0.3649], ["O", "8f", 0.1943, 0.2274, 0.8571]], "relaxed_in": "r²SCAN", "starting_structure": "a calculated one from the Alexandria database"}, "values": {"magnetic_order": "antiferromagnetic", "kind_of_order_is_decided_in_this_method": true, "net_moment_μB_per_formula_unit": 0.0, "site_moments_μB": {"Ag": [0.47, -0.47], "O2": [0.1, -0.1], "O1": [0.07, -0.07]}, "with_spin_orbit": {"sizes_of_spin_moments_μB": {"Ag": 0.47}}, "without_it_on_the_same_k_points": {"sizes_of_spin_moments_μB": {"Ag": 0.47}}, "list_of_orders_from_another_structure_or_filling": [{"order": "parallel spins", "energy_meV_per_magnetic_atom": 0}, {"order": "spins opposed in half of the Ag–Ag pairs at 4.72 Å and 2/3 at 5.18 Å", "energy_meV_per_magnetic_atom": 3.9}, {"order": "the ground state's order (spins opposed in all of the Ag–Ag pairs at 4.72 Å and 2/3 at 5.18 Å)", "energy_meV_per_magnetic_atom": 4.0}, {"order": "spins opposed in half of the Ag–Ag pairs at 4.72 Å and none at 5.18 Å", "energy_meV_per_magnetic_atom": 9.9}]}, "ground_state": {"method": "r²SCAN", "program": "dft", "energy_above_hull_meV_per_atom": 28}, "notes_on_the_results": {"notes": ["By their coarse meshes of k-points, the list's energies can be several meV off.", "The runs in the list of orders had another structure, spin state or filling of the orbitals than the ground state, so their energies don't measure the coupling of its spins.", "The crystal's relaxation began in space group P-31c with 18 atoms in the primitive cell, and didn't keep that symmetry.", "Spins are opposed in all of the Ag–Ag pairs at 4.78 Å and in none at 5.06 Å. The spins form alternating (011) layers, 3.3 Å apart.", "This is the lowest state found from 15 collinear starts. The list's distances and energies, per Ag, are from rougher runs with fewer k-points, on the structure to which parallel spins first relaxed. With the two compared states relaxed and with the full k-points, this state lies 22 meV per Ag below parallel spins. The list leaves out further states, from +12.5 up.", "This order ends lower than in the list, after a relaxation that strains the crystal by up to 3.1% and shifts atoms by up to 0.38 Å.", "Parallel spins gain 168 meV per Ag on leaving the crystal's symmetry, under which the electrons share a degenerate level's orbitals equally. That comes from filling some of those orbitals rather than others, together with the distortion, and mostly from the filling if the atoms hardly move. The comparison of the orders allows for it.", "Without a U, the gap in r²SCAN of a compound with moments on an open d shell can be several times too narrow."]}}